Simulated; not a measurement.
{"formula": "AgGaSiS4", "space_group": "I-4", "property": "point defect", "of": {"defect": "P on Si's site"}, "method": {"name": "HSE06 supercell at one k-point, with the atoms held where r²SCAN left them after a search in PBEsol, and corrected for its size", "program": "VASP 6.6.1, with our DFT code for the band gap and the permittivities, and pydefect 0.10.1 for the correction"}, "notes": ["Charges from +1 to −3 were calculated, in a supercell of 56 atoms whose images lie 11.5 Å apart. There, at one mean-value k-point, away from Γ, VASP relaxed 17 defect structures with PBEsol, and then, with r²SCAN, the best at each charge that the defect held. A relaxation stops, often at its first step in the second functional, once it is predicted to gain under 4 meV more in the first or 8 meV in the second, and that gain is counted. One that runs out of steps may have up to 50 meV left. The size correction (after Kumagai and Oba) uses a static permittivity of 8.1 to 8.2 by axis.", "Only the nearest neighbours are listed, so longer bonds may be left out.", "The remaining notes are on the crystal's structure and ground state.", "r²SCAN puts Cu's and Ag's filled d levels too high, so such a compound's gap is typically 0.6 to 1.1 eV too narrow, and can close."], "caution": "Some of these results are doubtful; see the notes after them.", "structure": {"cell": {"a": 5.735, "c": 9.425}, "sites": [["Ag", "2a", 0, 0, 0], ["Ga", "2b", 0, 0, 0.5], ["Si", "2c", 0, 0.5, 0.25], ["S", "8g", 0.2093, 0.253, 0.3617]], "relaxed_in": "r²SCAN", "starting_structure": "a calculated one from the Alexandria database"}, "values": {"host_band_gap_eV": 3.56, "stable_charges": [1, -1], "transition_levels": [{"charges": "+1/-1", "above_valence_band_eV": 2.34, "below_conduction_band_eV": 1.21}]}, "ground_state": {"method": "r²SCAN", "program": "our DFT code", "energy_above_hull_meV_per_atom": 0, "magnetic_order": "none"}, "notes_on_the_results": {"notes": ["VASP then ran HSE06 on five of the defect's structures and on the perfect cell, with the atoms held. Those are the states that were stable in r²SCAN or might become so, and the hybrid hasn't tested any other charge. The valence-band top is the perfect cell's highest level, moved by r²SCAN's step from its k-point to the true top, and the gap of 3.6 eV is HSE06's by our DFT code.", "As the Fermi level rises through the gap, the defect's charge goes from +1 to −1. (+1/−1) lies 2.34 eV above the valence-band top and 1.21 eV below the conduction-band bottom. It takes more than one electron at once (negative U), and there the charge 0 lies 0.11 eV higher.", "Counting from the valence-band top, the study from r²SCAN's energies, in the same gap, has (+1/−1) at 2.23 eV.", "At a charge of +1, it has 4 S at 2.07 Å, where Si had 4 S at 2.13 Å. At a charge of −1, it has 4 S at 2.18 to 2.50 Å, where Si had 4 S at 2.13 Å, and lies 0.4 Å off the site.", "HSE06 often makes so wide a gap too narrow, by a few tenths of an eV or, in the widest, by over 2 eV, so levels may lie further from one edge or both than is given, and one just inside the true gap may be missed."], "on_the_method": {"known_error": "Twenty donors' levels were 0.13 eV from measured ones on average, but the eight deeper than 0.1 eV were 0.3 off and the worst 1.2."}}, "run_times": {"this_property": ["Our DFT code, r²SCAN single point (7 atoms, 4×4×4 k-mesh): 6 s on 4 vCPUs (AMD EPYC).", "Our DFT code, HSE06 single point with band energies (7 atoms, 4×4×4 k-mesh, bands at 3 k-points): 27 s on 16 vCPUs (AMD EPYC).", "Our DFT code, r²SCAN single point with band energies (7 atoms, 5×5×5 k-mesh, bands at 4 k-points): 7 s on 4 vCPUs (AMD EPYC).", "Our DFT code, r²SCAN DFPT Γ-point phonons, permittivity and Born charges with their ground state (7 atoms, 4×4×4 k-mesh, further k-points of its own for the field's response): 15 s on 16 vCPUs (AMD EPYC).", "pydefect, finite-size charge corrections, 22 runs: 2 s each on 4 vCPUs (Intel Xeon), summing to 44 s.", "Its runs, timed or not, include those on the perfect crystal, and the semilocal search for the defect's structures."]}}